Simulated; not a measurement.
{"formula": "La3Cu2In7", "space_group": "R-3m", "property": "orbital make-up of the electronic states", "method": {"name": "r²SCAN, with Löwdin's projections of the states", "program": "our DFT code", "known_error": "In our tests on 61 crystals, our DFT code and VASP agreed within 0.05 eV on a centre and 1 point on a share nine times in ten, but another choice of orbitals often changes a share by 10 to 60% of itself, and typically moves a centre by 0.1 eV, or by 0.3 for an early metal's d and 0.7 for a metal's p."}, "notes": ["Our DFT code projects the states on free atoms' orbitals, made orthogonal by Löwdin's method, and our own script averages over energy, so counts and shares are approximate.", "A shell's centre is the mean energy of the middle 80% of its filled states, over all its element's atoms, and its marks are the means around their 10% and 90% points. Its count includes its share of the bonds, so a formally empty shell has one too.", "Energies are from the Fermi level, and states are counted down to −12 eV, or −17 for La 5d, In 5s and In 5p. A shell may have gaps between its marks, so its centre is a mean and needn't be a level. Weight in a distant band can pull a mark far out, and the centre too.", "Densities of states are of both spins, and are converged to about 5%, except beside narrow peaks and in dips. Those at the Fermi level are averaged over about 0.1 eV, so beside a steep edge they take in its tail.", "The rest of the states lies in shells that aren't named, such as most elements' outer s, or in no orbital, as between the atoms. Most metals' empty p shells aren't projected on, so their neighbours' counts and shares take in part of that weight.", "The d shell of La is wide enough to take in part of the neighbours' states, so its weight in the filled states and at the Fermi level can be too high.", "The f shell of La is empty in the free atom, so its count is mixed in from other states, and its weight in the filled states and at the Fermi level depends much on the projection.", "These states are calculated without spin–orbit coupling, which would split In 5p."], "caution": "The crystal's structure or ground state is in some doubt; see the notes after the results.", "values": {"filled_shells": {"La 5d": {"electrons_per_atom": 2.2, "centre_eV": -1.7, "lower_mark_eV": -5.5, "upper_mark_eV": -0.2}, "La 4f": {"electrons_per_atom": 0.1, "centre_eV": -1.22, "lower_mark_eV": -3.9, "upper_mark_eV": -0.2}, "Cu 3d": {"electrons_per_atom": 9.7, "centre_eV": -3.2, "lower_mark_eV": -3.8, "upper_mark_eV": -2.5}, "In 5s": {"electrons_per_atom": 1.1, "centre_eV": -5.76, "lower_mark_eV": -8.6, "upper_mark_eV": -2.0}, "In 5p": {"electrons_per_atom": 2.2, "centre_eV": -2.9, "lower_mark_eV": -7.2, "upper_mark_eV": -0.6}}, "states_at_the_fermi_level_per_eV_per_atom": 0.45, "mean_states_per_eV_per_atom_in_ranges_from_the_fermi_level": {"−1.5 to 0 eV": 0.55, "−0.3 to 0 eV": 0.53, "0 to 0.3 eV": 0.32, "0 to 1.5 eV": 0.62}, "shares_at_the_fermi_level_percent": {"La 5d": 55, "In 5p": 30, "In 5s": 4, "La 4f": 4, "Cu 3d": 2, "the rest": 5}, "states_at_the_fermi_level_per_eV_per_atom_of_its_element": {"La 5d": 0.99, "La 4f": 0.072, "Cu 3d": 0.056, "In 5s": 0.031, "In 5p": 0.24}}, "structure": {"cell": {"a": 6.073, "c": 27.413}, "sites": [["La", "3a", 0, 0, 0], ["La", "6c", 0, 0, 0.1414], ["Cu", "6c", 0, 0, 0.3361], ["In", "3b", 0, 0, 0.5], ["In", "18h", 0.1628, 0.8372, 0.258]], "relaxed_in": "r²SCAN", "starting_structure": "a calculated one from the Alexandria database"}, "ground_state": {"method": "r²SCAN", "program": "our DFT code", "energy_above_hull_meV_per_atom": 50, "magnetic_order": "none"}, "notes_on_the_results": {"notes": ["Within 1.5 eV of the Fermi level the density of states, per eV and atom and averaged over about 0.1 eV, is highest (1.44) at the upper end of that range. Within 1.5 eV of the Fermi level it is lowest (0.28) at +0.30 eV.", "The remaining notes are on the crystal's structure and ground state.", "Another structure of this formula, one from Alexandria in space group Cmmm, lies 22 meV per atom below the crystal."]}, "run_times": {"this_property": ["Our DFT code, r²SCAN single point with density of states (12 atoms, 7×7×7 k-mesh, 13×13×13 k-mesh for the density of states): 69 s on 16 vCPUs (Intel Xeon)."]}}